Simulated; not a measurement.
{"formula": "Cs2AgZnF6", "space_group": "I4/mmm", "property": "band gap", "method": {"name": "HSE06, without phonons or spin–orbit coupling", "program": "dft", "known_error": "We have no test on such magnets, and in our tests on 44 magnetic insulators of 3d metals HSE06 missed the measured gap by 0.7 eV on average."}, "notes": ["Whether the gap is direct is judged in the zone of the magnetic cell, which is 4 times as large as the crystal's primitive cell and folds its bands.", "The remaining notes are on the crystal's structure and ground state.", "Without a U, r²SCAN can turn an insulating oxide or halide with moments into a metal.", "r²SCAN can give a metal moments that are too large, or that the real one lacks, and can choose the wrong order."], "caution": "The crystal's structure or ground state is in some doubt; see the notes after the results.", "values": {"band_gap_eV": 1.35, "gap_type": "direct", "least_direct_gap_eV": 1.35, "sizes_of_the_largest_moments_within_atomic_spheres_μB": {"Ag": 0.6, "F": 0.11}}, "structure": {"cell": {"a": 6.201, "c": 8.512}, "sites": [["Cs", "4d", 0, 0.5, 0.25], ["Ag", "2a", 0, 0, 0], ["Zn", "2b", 0, 0, 0.5], ["F", "4e", 0, 0, 0.2464], ["F", "8h", 0.2719, 0.2719, 0]], "relaxed_in": "r²SCAN", "starting_structure": "a calculated one from the Alexandria database"}, "ground_state": {"method": "r²SCAN", "program": "dft", "energy_above_hull_meV_per_atom": 31, "band_gap_eV": 0.0, "magnetic_order": "antiferromagnetic"}, "notes_on_the_results": {"notes": ["The structure was relaxed as a metal's, since r²SCAN leaves it no gap.", "The remaining notes are on the crystal's structure and ground state.", "The crystal's relaxation began in space group Fm-3m with 10 atoms in the primitive cell, and didn't keep that symmetry.", "Against the structure on which the magnetic orders were first compared, the lowest one's relaxation strains the crystal by up to 1.6% and shifts atoms by up to 0.15 Å."]}, "run_times": {"this_property": ["HSE06 single point with band energies, 2 runs (40 atoms, 18 k-points, spin-polarised): 2.0 min (bands at 3 k-points) and 2.0 min (bands at 6 k-points) on 32 vCPUs (Intel Xeon)."]}}